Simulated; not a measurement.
{"material": "amorphous SiO₂/largely crystalline HfO₂ with an oxide layer of 50% B and 50% La", "family": "dipole layers between amorphous silica and largely crystalline hafnia", "design": {"dopant": "B", "codopant": "La", "share": 50}, "added_cations_1e14_per_cm2": {"B": 3.63, "La": 3.63}, "method": "Learned potentials made this structure. NEP89 quenched the two films, and PET-MAD relaxed them, and then, with every mass set to 25 u, melted the middle of the stack at 5000 K, held it at 3200 K for 4.5 ps, cooled it to 1400 K in 9 ps and then to 100 K, and relaxed it. r²SCAN at 500 eV (PAW, Γ point, dipole correction) then relaxed it for up to 12 steps, towards 0.12 eV/Å. Atoms tagged 0 stayed where the potentials put them, and those tagged 2 moved as one body. The undoped stacks' and crystalline oxides' values were calculated beforehand in the DFT code, with the same PAW files. A threshold shift is the vacuum step of a blank, which is the same stack with a layer of HfO₂, less this stack's.", "check_against_measurements": "This method missed its check: for six elements, differences between mean shifts were 0.32 V off, where 0.25 was allowed and predicting no change gives 0.44. That supports a large change's direction, and not its size. The other quantities are unchecked.", "limits": "There is no silicon channel, gate metal or fixed charge, and the layer was put at the interface by hand. The potentials have no explicit long-range electrostatics. PET-MAD's energies favour large dipoles more than r²SCAN's do, so it probably exaggerates differences between layers. The slab's free faces can set its gap. The melt's height is fixed by an assumed volume for each oxide, which the added thickness mostly repeats.", "note": "This is one small glass. Its step scatters from glass to glass by 0.6 to 1.2 V, depending on the layer, so only the mean of many is a prediction. A state's shares are as the DFT code divides it among the atoms, and another division would give other shares.", "zero_of_the_shifts": "The blank only adds HfO₂ to HfO₂, which should shift nothing, yet its vacuum step lies 0.26 ± 0.05 V from that of the stack with no layer, for an unknown cause. So the zero of these shifts is unsure by about that much, and those from the blank were mostly more negative than the measured ones.", "threshold_shift_of_all_cells_V": {"mean": -0.439, "standard_error": 0.071, "cells": 127, "mean_from_the_stack_with_no_layer": -0.179}, "r2SCAN": {"vacuum_step_hafnia_less_silica_eV": -0.28, "slab_gap_eV": 3.756, "highest_filled_state_shares": {"Si": 0.0, "O": 0.96, "Hf": 0.04, "La": 0.0, "B": 0.0}, "lowest_empty_state_shares": {"Si": 0.0, "O": 0.39, "Hf": 0.56, "La": 0.04, "B": 0.0}, "threshold_shift_V": -1.092, "largest_force_left_eV_per_angstrom": 0.104, "dopants": {"B": {"effective_coordination_number": 2.98, "oxygen_bond_angstrom": 1.373, "share_of_its_oxygens_on_Si": 0.45, "share_of_its_oxygens_on_Hf": 0.27}, "La": {"effective_coordination_number": 5.26, "oxygen_bond_angstrom": 2.446, "share_of_its_oxygens_on_Si": 0.28, "share_of_its_oxygens_on_Hf": 0.67}}, "Si_O_Si_bridges": 41, "oxygens_on_one_Si": 14, "O_O_bonds": 0}, "structure_from_the_learned_potentials": {"cell_angstrom": [10.5, 10.5, 29.0], "elements": "Si Si Si O Si O Si O O O O Si Si Si Si O O Si O Si Si O O Si O Si O O Si O O Si O Si O Si Si O Si Si Si O O O O O O O O Si O O O O Si O O O O O O O O O O O O O O O O O O Hf Hf O O O O O O O O O Hf O O O O O O O O Hf O O O Hf O Hf O O Hf O Hf Hf Hf O O O Hf O O Hf Hf O O Hf O O Hf Hf O O O Hf Hf O O Hf Hf O Hf O O O O Hf Hf O O Hf O O La O B O O O O B B O O O La La O O O O La B", "tags": "10111100011101110101110110100110100001000111000001010100100100000101011121111211211122212221211122121122112222222211222211212111121121211212122111111111111111111111", "positions_angstrom": [[3.034, 7.035, 11.196], [4.583, 10.281, 6.206], [5.777, 6.194, 11.236], [3.342, 7.981, 15.274], [2.432, 10.23, 11.197], [8.412, 3.874, 10.146], [7.96, 3.932, 8.592], [3.571, 0.845, 5.448], [2.392, 4.998, 7.71], [0.81, 0.204, 11.327], [6.102, 6.889, 9.795], [7.267, 6.428, 14.037], [2.43, 1.911, 5.965], [6.337, 2.297, 12.822], [4.667, 3.274, 10.48], [3.016, 0.557, 9.914], [4.439, 0.126, 7.809], [1.883, 4.293, 11.625], [9.932, 1.533, 7.464], [9.506, 4.783, 10.941], [9.768, 10.322, 10.908], [4.517, 7.038, 11.868], [4.771, 2.489, 8.986], [2.254, 0.817, 16.638], [5.443, 4.666, 10.781], [3.667, 1.329, 8.61], [3.243, 6.425, 9.709], [2.744, 3.464, 5.537], [8.448, 7.494, 6.763], [5.991, 7.141, 14.766], [6.64, 0.672, 13.095], [3.612, 7.319, 6.493], [2.161, 5.899, 11.998], [7.721, 10.218, 6.024], [0.664, 5.128, 5.844], [2.115, 6.365, 8.541], [6.062, 6.389, 8.231], [7.904, 9.511, 14.056], [2.249, 4.91, 6.085], [8.604, 1.15, 8.318], [9.87, 1.815, 5.86], [3.1, 3.608, 10.75], [9.787, 8.784, 10.433], [9.122, 6.294, 10.441], [9.361, 3.34, 5.523], [0.924, 1.578, 5.396], [7.606, 2.42, 8.133], [9.434, 7.773, 8.04], [8.337, 8.736, 5.722], [9.865, 7.421, 9.55], [4.711, 6.505, 7.371], [5.417, 2.244, 11.487], [7.852, 10.403, 7.637], [8.902, 0.157, 12.255], [9.651, 4.77, 6.266], [9.295, 4.494, 7.839], [0.802, 6.74, 9.36], [6.132, 10.405, 5.679], [3.072, 6.178, 5.437], [9.375, 4.628, 12.545], [4.128, 8.732, 5.907], [7.008, 7.414, 7.456], [8.808, 6.131, 5.932], [6.715, 4.896, 8.221], [2.352, 7.602, 7.502], [5.731, 9.591, 16.716], [8.712, 0.802, 5.281], [2.478, 8.576, 11.113], [2.51, 1.845, 7.592], [9.108, 0.781, 9.799], [6.885, 6.235, 12.428], [0.546, 4.314, 10.66], [8.568, 1.6, 23.646], [3.713, 3.207, 19.476], [3.423, 7.158, 19.322], [9.806, 3.077, 17.775], [7.525, 2.918, 16.547], [8.538, 3.351, 21.691], [10.136, 5.043, 20.024], [4.543, 1.469, 20.069], [0.883, 8.586, 23.719], [6.288, 0.997, 18.029], [4.168, 3.284, 17.548], [3.778, 4.872, 15.499], [4.692, 5.088, 22.176], [8.571, 8.592, 23.655], [8.535, 10.339, 21.699], [2.019, 4.18, 18.78], [5.812, 3.342, 21.879], [3.322, 1.593, 23.658], [8.541, 6.85, 21.69], [2.044, 8.775, 19.212], [0.568, 6.845, 21.89], [10.341, 9.657, 18.575], [2.583, 0.231, 15.162], [1.959, 1.774, 19.676], [3.323, 8.583, 23.646], [7.282, 6.841, 23.272], [4.56, 5.145, 19.869], [9.948, 5.096, 22.177], [7.815, 2.906, 12.707], [7.726, 5.056, 14.769], [7.276, 3.346, 23.272], [3.289, 6.822, 21.698], [9.335, 6.695, 19.207], [3.059, 0.031, 19.632], [9.948, 8.591, 22.188], [3.282, 10.345, 21.701], [3.283, 3.333, 21.692], [3.321, 5.079, 23.652], [9.948, 1.594, 22.184], [0.881, 1.594, 23.714], [0.878, 5.094, 23.71], [7.279, 10.343, 23.28], [8.045, 2.057, 18.398], [2.734, 6.411, 17.495], [0.56, 3.344, 21.893], [2.033, 10.34, 23.289], [6.132, 8.589, 23.703], [0.561, 10.341, 21.906], [6.484, 5.38, 18.665], [4.562, 6.635, 16.161], [6.127, 5.092, 23.701], [0.54, 5.153, 16.082], [8.568, 5.1, 23.642], [2.292, 4.335, 16.745], [5.556, 3.318, 15.953], [5.316, 1.24, 15.848], [7.005, 3.552, 19.204], [2.031, 6.836, 23.282], [9.083, 4.297, 16.136], [9.673, 1.657, 19.96], [4.691, 1.593, 22.181], [9.809, 8.495, 20.099], [6.129, 1.599, 23.705], [3.409, 0.469, 17.705], [5.072, 7.19, 18.124], [4.699, 8.587, 22.179], [0.359, 3.182, 19.506], [5.807, 10.343, 21.895], [0.918, 0.034, 17.141], [2.032, 3.34, 23.28], [5.814, 6.838, 21.881], [7.399, 7.052, 19.36], [6.583, 9.206, 18.913], [1.691, 3.354, 12.908], [5.753, 0.454, 16.879], [8.503, 5.513, 17.7], [9.549, 3.095, 14.386], [3.047, 0.191, 12.598], [5.955, 5.162, 16.805], [7.834, 10.472, 13.11], [8.875, 3.569, 13.282], [10.137, 7.888, 17.66], [8.599, 10.458, 18.234], [10.25, 9.055, 14.48], [1.085, 1.446, 13.76], [4.597, 9.786, 14.43], [4.482, 8.808, 20.022], [8.668, 7.308, 14.192], [5.532, 3.038, 13.985], [1.862, 2.378, 16.27], [1.085, 7.619, 15.792], [9.001, 8.641, 14.238]]}, "structure_after_r2SCAN": {"cell_angstrom": [10.5, 10.5, 29.0], "elements": "Si Si Si O Si O Si O O O O Si Si Si Si O O Si O Si Si O O Si O Si O O Si O O Si O Si O Si Si O Si Si Si O O O O O O O O Si O O O O Si O O O O O O O O O O O O O O O O O O Hf Hf O O O O O O O O O Hf O O O O O O O O Hf O O O Hf O Hf O O Hf O Hf Hf Hf O O O Hf O O Hf Hf O O Hf O O Hf Hf O O O Hf Hf O O Hf Hf O Hf O O O O Hf Hf O O Hf O O La O B O O O O B B O O O La La O O O O La B", "tags": "10111100011101110101110110100110100001000111000001010100100100000101011121111211211122212221211122121122112222222211222211212111121121211212122111111111111111111111", "positions_angstrom": [[2.979, 6.992, 11.189], [4.583, 10.281, 6.206], [5.718, 6.159, 11.222], [2.994, 7.528, 15.03], [2.387, 10.2, 11.143], [8.385, 3.856, 10.136], [7.96, 3.932, 8.592], [3.571, 0.845, 5.448], [2.392, 4.998, 7.71], [0.771, 0.165, 11.242], [6.069, 6.872, 9.795], [7.082, 6.201, 14.026], [2.43, 1.911, 5.965], [6.222, 2.153, 12.724], [4.601, 3.248, 10.47], [2.994, 0.519, 9.874], [4.439, 0.126, 7.809], [1.821, 4.232, 11.608], [9.932, 1.533, 7.464], [9.47, 4.749, 10.944], [9.722, 10.285, 10.89], [4.466, 7.028, 11.862], [4.771, 2.489, 8.986], [1.863, 0.387, 16.467], [5.37, 4.637, 10.782], [3.667, 1.329, 8.61], [3.238, 6.411, 9.702], [2.744, 3.464, 5.537], [8.448, 7.494, 6.763], [5.733, 6.812, 14.702], [6.579, 0.553, 12.966], [3.612, 7.319, 6.493], [2.115, 5.846, 11.973], [7.721, 10.218, 6.024], [0.664, 5.128, 5.844], [2.115, 6.365, 8.541], [6.062, 6.389, 8.231], [7.686, 9.195, 13.712], [2.249, 4.91, 6.085], [8.604, 1.15, 8.318], [9.87, 1.815, 5.86], [3.033, 3.576, 10.712], [9.727, 8.751, 10.426], [9.112, 6.268, 10.446], [9.361, 3.34, 5.523], [0.924, 1.578, 5.396], [7.606, 2.42, 8.133], [9.434, 7.773, 8.04], [8.337, 8.736, 5.722], [9.849, 7.393, 9.552], [4.711, 6.505, 7.371], [5.308, 2.136, 11.396], [7.852, 10.403, 7.637], [8.891, 0.126, 12.25], [9.651, 4.77, 6.266], [9.295, 4.494, 7.839], [0.798, 6.738, 9.353], [6.132, 10.405, 5.679], [3.072, 6.178, 5.437], [9.301, 4.518, 12.529], [4.128, 8.732, 5.907], [7.008, 7.414, 7.456], [8.808, 6.131, 5.932], [6.715, 4.896, 8.221], [2.352, 7.602, 7.502], [5.305, 9.218, 16.476], [8.712, 0.802, 5.281], [2.426, 8.536, 11.099], [2.51, 1.845, 7.592], [9.075, 0.767, 9.799], [6.835, 6.179, 12.385], [0.501, 4.295, 10.624], [8.134, 1.146, 23.424], [3.298, 2.754, 19.285], [3.029, 6.72, 19.122], [9.417, 2.653, 17.587], [7.182, 2.508, 16.304], [8.104, 2.897, 21.47], [9.718, 4.617, 19.806], [4.119, 1.005, 19.854], [0.449, 8.132, 23.497], [5.843, 0.66, 17.749], [3.76, 2.885, 17.37], [3.43, 4.444, 15.306], [4.258, 4.634, 21.954], [8.137, 8.139, 23.433], [8.101, 9.886, 21.478], [1.602, 3.732, 18.589], [5.378, 2.888, 21.657], [2.888, 1.139, 23.436], [8.107, 6.396, 21.468], [1.661, 8.292, 18.998], [0.134, 6.391, 21.668], [9.846, 9.321, 18.417], [2.13, -0.271, 15.014], [1.545, 1.334, 19.479], [2.89, 8.13, 23.424], [6.848, 6.388, 23.05], [4.156, 4.71, 19.661], [9.514, 4.642, 21.955], [7.635, 2.875, 12.53], [7.538, 4.777, 14.621], [6.842, 2.892, 23.05], [2.855, 6.368, 21.476], [8.933, 6.302, 19.011], [2.616, -0.419, 19.421], [9.514, 8.137, 21.967], [2.848, 9.891, 21.479], [2.849, 2.879, 21.47], [2.888, 4.625, 23.43], [9.515, 1.14, 21.962], [0.447, 1.14, 23.492], [0.445, 4.64, 23.488], [6.846, 9.89, 23.058], [7.625, 1.654, 18.15], [2.375, 5.963, 17.277], [0.126, 2.89, 21.671], [1.599, 9.886, 23.067], [5.699, 8.135, 23.482], [0.127, 9.887, 21.684], [6.078, 4.994, 18.479], [4.202, 6.207, 15.956], [5.693, 4.639, 23.479], [0.184, 4.784, 15.941], [8.135, 4.646, 23.421], [1.938, 3.955, 16.57], [5.191, 2.9, 15.825], [4.862, 0.849, 15.574], [6.592, 3.146, 18.955], [1.598, 6.382, 23.061], [8.769, 3.924, 16.012], [9.286, 1.161, 19.71], [4.257, 1.139, 21.96], [9.382, 8.097, 19.898], [5.695, 1.145, 23.483], [3.043, 0.052, 17.511], [4.686, 6.775, 17.91], [4.266, 8.134, 21.957], [-0.048, 2.743, 19.321], [5.373, 9.889, 21.673], [0.528, -0.308, 17.085], [1.598, 2.886, 23.059], [5.38, 6.384, 21.659], [6.998, 6.679, 19.14], [6.133, 8.807, 18.67], [1.578, 3.28, 12.862], [5.299, 0.084, 16.629], [8.115, 5.114, 17.532], [9.347, 2.807, 14.22], [2.984, 0.157, 12.542], [5.606, 4.747, 16.615], [7.733, 10.324, 12.965], [8.712, 3.43, 13.169], [9.717, 7.537, 17.478], [8.109, 10.041, 17.961], [10.022, 8.841, 14.292], [0.889, 1.324, 13.668], [4.228, 9.358, 14.242], [4.072, 8.363, 19.813], [8.454, 7.085, 14.321], [5.361, 2.843, 13.869], [1.517, 1.959, 16.052], [0.693, 7.276, 15.627], [8.778, 8.405, 14.095]]}, "run_times": ["melt and quench of 2 cells with the learned potential PET-MAD, 64 runs (164 atoms): 2,577 to 6,967 s each on 4 vCPUs (AMD EPYC, Intel Xeon).", "r²SCAN relaxation, 128 runs (164 atoms): 108 to 1,309 s each on 16 vCPUs (AMD EPYC, Intel Xeon).", "HSE06 single point, 4 runs (164 atoms): 462 to 639 s each on 16 vCPUs (AMD EPYC)."]}